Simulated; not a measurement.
{"formula": "NpOCl3", "space_group": "P4_2/mnm", "property": "effective masses", "method": {"name": "r²SCAN+rVV10 without spin–orbit coupling or phonons, as the bare bands' conductivity masses, averaged over each edge's carriers at 300 K", "program": "The DFT code and BoltzTraP2 26.3.1"}, "notes": ["A carrier's mass is the harmonic mean over directions.", "The distance to the next band is the least at one k-point, among the states within 0.1 eV of the edge.", "The moments are held in their order, which a real crystal may have lost at 300 K. Another order, even of nearly the same energy, can halve or double a heavy mass.", "Values are capped at 50 mₑ. A heavier mass is only rough, and the interpolation's noise can make it far too light.", "In reality an actinide's 5f bands are much changed by spin–orbit coupling and by correlation, which are left out, so the figures for any edge that is made of them are only a rough guide.", "The remaining notes are on the crystal's structure and ground state.", "A partly filled 5f shell has several states in r²SCAN, and a calculation can end in one that is up to 0.1 eV per atom above the lowest, with another gap and another ranking of the magnetic orders.", "The ground state's moments on neptunium are the spins alone, without the orbital moments that spin–orbit coupling brings. The real moments on neptunium, and their order, may be quite different, or they may vanish.", "r²SCAN puts the filled 5f levels of neptunium too high and the empty ones too low, so the real gap may be much wider than r²SCAN's, as it was by 1.5 to 2 eV in our tests of three dioxides.", "With spin–orbit coupling a gap in r²SCAN+rVV10 is usually too narrow, so it needn't be nearer the real one than the gap without.", "r²SCAN+rVV10 can choose the wrong magnetic order, or give one to a crystal that really has none."], "caution": "Some of these results are doubtful; see the notes after them.", "values": {"electron_mass_mₑ": 7.6, "electron_masses_by_direction_mₑ": {"in the ab plane": "over 50", "along c": 2.5}, "electron_density_of_states_mass_mₑ": 15, "effective_density_of_conduction_states_at_300_K_per_cm3": 1.5e+21, "distance_to_the_next_conduction_band_of_its_spin_eV": 0.0, "hole_mass_mₑ": "over 50", "hole_masses_by_direction_mₑ": {"in the ab plane": "over 50", "along c": "over 50"}, "hole_density_of_states_mass_mₑ": 22, "effective_density_of_valence_states_at_300_K_per_cm3": 2.5e+21, "distance_to_the_next_valence_band_of_its_spin_eV": 0.0}, "structure": {"cell": {"a": 11.213, "c": 4.061}, "sites": [["Np", "4f", 0.1322, 0.1322, 0], ["O", "4g", 0.3722, 0.6278, 0], ["Cl", "4g", 0.1081, 0.8919, 0], ["Cl", "8i", 0.1177, 0.3522, 0]], "relaxed_in": "r²SCAN+rVV10", "starting_structure": "a guess, made by putting other elements into another crystal's structure, and relaxing or resizing it with learned potentials"}, "ground_state": {"method": "r²SCAN+rVV10", "program": "dft", "energy_above_hull_meV_per_atom": 65, "magnetic_order": "antiferromagnetic"}, "notes_on_the_results": {"notes": ["Electrons: 1000 mₑ in the ab plane and 2.54 along c, with a harmonic mean of 7.59. Their density-of-states mass, with all bands and valleys, is 15.4 mₑ. At the edge's own wavevector, the next band of its spin lies 0.01 eV higher. Among the states within 0.1 eV of the edge, that vertical distance falls to zero.", "Holes: 55 mₑ in the ab plane and 87 along c, with a harmonic mean of 62. Their density-of-states mass, with all bands and valleys, is 21.6 mₑ. At the edge's own wavevector, the next band of its spin lies 0.02 eV lower. Among the states within 0.1 eV of the edge, that vertical distance falls to zero.", "The gap of these bands, 1.06 eV, is well under HSE06's, 2.67, so their edges may be other states than the real ones, or have other shapes.", "The magnetic cell is twice as large as the crystal's primitive cell. That folds the bands, so the next band can be the same one, brought from another wavevector.", "The remaining notes are on the crystal's structure and ground state.", "In its magnetic order, a distortion shifts atoms by up to 0.04 Å, which is averaged out in the structure that is given.", "The ground state's band edges weren't searched for again with spin–orbit coupling, so its gap with that may be too wide."], "on_the_method": {"known_error": "We have no test on magnets or on bands as narrow as its electrons' and holes', whose masses depend strongly on the functional, and whose real carriers often hop as small polarons."}}, "run_times": {"this_property": ["r²SCAN+rVV10 single point with band energies, 8 runs (40 atoms, 54 k-points, spin-polarised): from 2.6 min (bands at 2 k-points) to 27 min (bands at 160 k-points) on 16 vCPUs, summing to 2.2 h.", "BoltzTraP2, band interpolation and Boltzmann transport (40 atoms, 48 bands, 72 irreducible k-points): 5 s on 4 vCPUs (AMD EPYC).", "Together these used 35 vCPU-hours."]}}